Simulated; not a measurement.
{"formula": "Na2C2O4N8·3H2O", "space_group": "C2", "property": "dielectric response", "method": {"name": "r²SCAN perturbation theory, at 0 K", "program": "dft"}, "notes": ["Harmonic stretches of bonds to H lie several per cent above the real ones.", "Any group that turns in the real crystal, and would add to the static permittivity, is held here in one orientation.", "The indices and the reflectance, at normal incidence, hold well below the gap and above the vibrations, and the polarisability is by Clausius and Mossotti's relation. A single permittivity is a mean over directions, and the single index and the reflectance follow from the mean electronic permittivity. The principal indices are listed lowest first, and the birefringence is their spread.", "Tensors have x along a and y in the plane of a and b, and a Born tensor is that of the atom at its site's listed position, with a row for each direction of the field. An element's sites are numbered in the structure's order.", "The listed frequencies are harmonic, at Γ and transverse, with each degenerate set given once. Stability away from Γ wasn't calculated.", "The static permittivity is for a cell that keeps its shape, so it leaves out any part from a piezoelectric strain.", "The remaining notes are on the crystal's structure and ground state.", "The gap in r²SCAN is typically 20 to 30% too narrow, by our tests."], "structure": {"cell": {"a": 8.803, "b": 12.433, "c": 6.102, "beta": 129.2}, "sites": [["Na", "4c", 0.2286, 0, 0.5855], ["C", "4c", 0.1064, 0.2753, 0.4206], ["O", "2a", 0, 0.5868, 0], ["O", "4c", 0.0937, 0.9613, 0.8202], ["O", "4c", 0.1599, 0.7394, 0.8611], ["O", "4c", 0.2474, 0.1152, 0.2826], ["N", "4c", 0.0524, 0.3721, 0.4602], ["N", "4c", 0.0564, 0.1808, 0.4633], ["N", "4c", 0.2097, 0.2928, 0.3265], ["N", "4c", 0.2353, 0.7123, 0.7481], ["H", "4c", 0.0571, 0.6347, 0.9425], ["H", "4c", 0.1342, 0.8866, 0.8726], ["H", "4c", 0.1565, 1.0028, 0.9919]], "relaxed_in": "r²SCAN", "starting_structure": "a measured one from the Crystallography Open Database"}, "values": {"static_permittivity": 4.98, "electronic_permittivity": 2.86, "ionic_permittivity": 2.12, "refractive_index": 1.69, "principal_refractive_indices": [1.389, 1.583, 2.036], "birefringence": 0.647, "reflectance_below_the_gap": 0.066, "electronic_polarisability_Å3_per_formula_unit": 23.7, "static_permittivity_tensor": [[6.86, 0, -1.27], [0, 4.46, 0], [-1.27, 0, 3.61]], "electronic_permittivity_tensor": [[3.86, 0, -0.74], [0, 2.5, 0], [-0.74, 0, 2.21]], "born_charges_e": [{"site": "Na", "mean": 1.12, "tensor": [[1.0, -0.18, 0.08], [-0.05, 1.38, -0.09], [0.01, 0, 0.97]]}, {"site": "C", "mean": 1.11, "tensor": [[2.66, 0.38, -0.93], [-0.24, -0.36, 0.1], [-0.78, -0.15, 1.04]]}, {"site": "O1", "mean": -1.14, "tensor": [[-1.59, 0, 0.11], [0, -0.83, 0], [0.21, 0, -1.0]]}, {"site": "O2", "mean": -1.0, "tensor": [[-0.93, 0.34, 0.06], [0.12, -1.33, -0.11], [0.03, -0.23, -0.75]]}, {"site": "O3", "mean": -1.59, "tensor": [[-2.99, 0.25, 1.11], [0.15, -0.87, -0.11], [1.03, -0.11, -0.92]]}, {"site": "O4", "mean": -0.92, "tensor": [[-0.51, 1.01, 0.15], [-0.22, -1.79, 0.06], [0.11, -0.43, -0.46]]}, {"site": "N1", "mean": -0.29, "tensor": [[-0.51, 0.47, 0.1], [-0.61, 0.02, 0.16], [0.07, -0.17, -0.39]]}, {"site": "N2", "mean": -0.36, "tensor": [[-0.66, -0.85, 0.2], [0.62, -0.02, -0.16], [0.15, 0.31, -0.41]]}, {"site": "N3", "mean": -1.44, "tensor": [[-2.85, 1.19, 1.01], [0.35, -0.76, -0.2], [0.98, -0.5, -0.71]]}, {"site": "N4", "mean": 2.18, "tensor": [[3.61, 1.91, -1.48], [-0.12, 2.06, 0.11], [-1.4, -0.71, 0.88]]}, {"site": "H1", "mean": 0.65, "tensor": [[1.09, 0.58, -0.19], [0.27, 0.39, -0.1], [-0.25, -0.22, 0.47]]}, {"site": "H2", "mean": 0.57, "tensor": [[0.5, -0.55, 0.02], [-0.16, 0.93, 0.02], [-0.03, 0.22, 0.28]]}, {"site": "H3", "mean": 0.55, "tensor": [[0.39, -0.19, -0.18], [-0.09, 0.76, 0.25], [-0.03, 0.22, 0.49]]}], "infrared_active_frequencies_cm-1": [66, 86, 88, 99, 106, 114, 116, 127, 133, 140, 160, 160, 175, 181, 185, 191, 197, 200, 208, 213, 224, 232, 267, 273, 279, 336, 383, 412, 443, 450, 465, 524, 543, 550, 575, 615, 617, 673, 702, 703, 739, 747, 758, 760, 771, 776, 787, 836, 902, 920, 1024, 1049, 1068, 1088, 1298, 1302, 1340, 1380, 1394, 1396, 1423, 1474, 1501, 1611, 1625, 1688, 3496, 3520, 3553, 3559, 3696, 3701], "permittivity_that_each_adds": [0.01, 0.04, 0.09, 0.03, 0.03, 0.01, 0.01, 0.0, 0.12, 0.0, 0.04, 0.0, 0.05, 0.01, 0.04, 0.07, 0.05, 0.22, 0.06, 0.26, 0.01, 0.0, 0.02, 0.05, 0.0, 0.0, 0.0, 0.0, 0.0, 0.0, 0.16, 0.01, 0.04, 0.14, 0.03, 0.0, 0.0, 0.0, 0.02, 0.0, 0.0, 0.04, 0.0, 0.0, 0.0, 0.0, 0.0, 0.0, 0.0, 0.0, 0.0, 0.05, 0.0, 0.05, 0.0, 0.2, 0.0, 0.01, 0.0, 0.0, 0.03, 0.02, 0.0, 0.0, 0.0, 0.0, 0.0, 0.01, 0.01, 0.0, 0.01, 0.01], "other_optical_frequencies_cm-1": [], "highest_polar_longitudinal_frequency_cm-1": 3712}, "ground_state": {"method": "r²SCAN", "program": "dft", "energy_above_hull_meV_per_atom": 477, "magnetic_order": "none"}, "notes_on_the_results": {"notes": ["Of the 2.12 that the ions add to the mean permittivity, 0.26 comes from the vibration at 213 cm⁻¹ (kinetic energy 67% O and 19% Na), 0.22 from that at 200 cm⁻¹ (69% O and 13% N) and 0.20 from that at 1302 cm⁻¹ (93% N). The lowest vibration that adds 0.1 or more is at 133 cm⁻¹ (46% O, 31% N and 19% Na), and adds 0.12. The polar vibrations' mean frequency, weighted by what each adds and taken over inverse squares, is 206 cm⁻¹. That leaves out those under 88 cm⁻¹, which together add only 0.05.", "The lowest optical vibration's kinetic energy is 70% O and 23% N, and the highest one's 93% H."], "on_the_method": {"known_error": "In our tests against measurements, in r²SCAN, electronic permittivities of main-group and closed-shell compounds were typically 4% too high (65 crystals), and static ones under 20 were 4% off (85, mostly measured at room temperature), but no tested crystal was molecular or hydrogen-bonded."}}, "run_times": {"this_property": ["r²SCAN DFPT Γ-point phonons, permittivity and Born charges with their ground state (25 atoms, 60 k-points, further k-points of its own for the field's response): 83 s on 16 vCPUs (AMD EPYC)."]}}